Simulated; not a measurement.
{"subject": "Diffusion of Te along the coincidence interface of Rh(111) with Ti-terminated TiN(111)", "series": ["Solutes and the host's own atoms diffusing along the coincidence interface of Rh(111) with Ti-terminated TiN(111), in which the moving element changes", "Diffusion of Te along interfaces of Rh (fcc), in which the liner or cap changes"], "method": "Plane-wave PAW r²SCAN, at a cutoff of 510 eV, with no spin–orbit coupling, zero-point energy, tunnelling or entropy. The periodic cell has 187 sites and one defect, 10.7 Å from its images. Its size is fixed, as are the atoms at its second interface, 13.2 Å away through the Rh and 9.4 Å on the other side. The perfect crystal's cell has 108 sites, and meshes that are about as dense. A learned potential proposed the defect's forms and the hops between them, some of several atoms at once, from 4.5 Å into the Rh, where heights are negative, to 1.0 Å beyond the interface. The guest wasn't tried on the sites of the TiN or inside that, where it may lie lower. An optimiser of ours then relaxed on r²SCAN's forces the forms that might be lowest, and the forms and saddles of the lowest routes, aiming at 0.03 eV/Å, on 4 k-points and with a Gaussian smearing of 0.25 eV. Those runs had no spin. It passed by those of the host's hops that the potential, corrected by the case's DFT results, put about 0.3 eV or more under their route's top. Hops in which atoms pass from site to site in a ring round the cell were left out. Each relaxed hop was traced from end to end, in steps that move no atom by more than about 1 Å, so a short one may have no points but its ends and its top. No frequencies were calculated. Each energy is a single point on 25 k-points, with a search for lower electronic states, extrapolated from a smearing of 0.15 eV. There the program solves a few k-points and interpolates to the rest, and the search's trials take a coarser mesh. The other methods are such single points on r²SCAN's deciding structures, on 25 k-points, scaled to their own volume of Rh: PBEsol (480 eV, lengths × 0.9943) and RPBE (480 eV, lengths × 1.0142). Lengths, charges and moments are r²SCAN's. A route is a chain of hops that carries Te on without end, at least partly along the named direction, and its migration barrier is its highest point over that defect's lowest form. A guest and its vacancy or extra atom travel together, within about half the cell's width, so routes on which they part are left out. Each activation energy counts from the lowest state in its own cell, so where the interface binds the mover it can have a higher one than the crystal and still carry more. An activation energy adds the cost of forming that defect from the lowest state of Te in the same cell, with the host's atoms taken from or given to the perfect crystal.", "known_errors": "In random cases without a gap, a second search, twice as hard and on another potential, changed the easiest direction's value by 0.03 eV on average (2% of the mean value), and by over 0.1 eV in 4 of 32, and the other direction's by 0.02 eV on average (1% of the mean value), and by over 0.1 eV in 3 of 32. In tests, mostly of metals' grain boundaries, a new search in a cell of about twice the area changed the easiest direction's value by 0.15 eV on average (8% of the mean value), and by over 0.1 eV in 7 of 12, and the other direction's by 0.13 eV on average (6% of the mean value), and by over 0.1 eV in 3 of 11. One ordered boundary or interface at 0 K isn't a real one, which is more disordered and has many routes.", "lab_check": "This sort missed its lab check, of activation energies along wires' interfaces. Differences between liners or caps were off by 0.39 eV, or 128% of their measured size. Real liners and caps are often amorphous, and ours are crystals.", "clean_interface": {"method": "r²SCAN", "surface_cells_of_wire_and_partner": [16, 13], "angle_between_their_shortest_lattice_vectors_deg": 13.9, "wire_strain_percent": 0, "partner_principal_strains_percent": [-0.4, -0.4], "wire_thickness_A": 13.2, "partner_thickness_A": 9.4, "wire_atoms_in_a_full_layer": 16, "wire_atoms_added_at_the_interface": 0, "wires_outer_layers": [{"atoms": 16, "spacing_from_the_partners_first_layer_A": 2.15}], "pairs_across_the_interface": {"Rh-N": {"shortest_A": 3.32}, "Rh-Ti": {"shortest_A": 2.34, "within_3.62_A": {"pairs_per_nm2": 54.0, "mean_A": 2.91}}}, "work_of_separation_J_m2": 5.56, "work_of_parting_one_layer_within_the_wire_J_m2": 3.4, "found_by": "learned potentials' searches over translations and the number of the wire's atoms, with the lowest forms relaxed in r²SCAN. The orientation and termination were chosen, and the interface was kept sharp."}, "in_the_perfect_crystal": [{"defect": "Te on a site", "searched": {"PET-MAD": {"starts": 5, "forms": 1}, "r²SCAN": {"forms": 1}}, "forms": [{"form": "A", "Te": {"neighbours_A": {"Rh": [2.73, 2.73, 2.73, 2.73, 2.73, 2.73, 2.73, 2.73, 2.73, 2.73, 2.73, 2.73]}, "next_atom_beyond_those_A": 3.8, "Voronoi_volume_A3": 14.4, "from_the_nearest_Rh_site_A": 0.0, "Bader_charge_e": 0.44}, "over_the_lowest_form_eV": {"r²SCAN": 0.0}}], "lowest_form_over_the_lowest_state_of_Te_here_eV": {"r²SCAN": 0.0, "PBEsol": 0.0, "RPBE": 0.0}}, {"defect": "Te in place of Rh, with one Rh vacancy", "searched": {"PET-MAD": {"starts": 20, "forms": 4, "paths": 9}, "r²SCAN": {"forms": 1, "paths": 2, "further_tops_looked_at": 1}}, "forms": [{"form": "A", "Te": {"neighbours_A": {"Rh": [2.65, 2.65, 2.65, 2.65, 2.74, 2.74, 2.8, 2.8, 2.8, 2.8, 2.85]}, "next_atom_beyond_those_A": 3.68, "Voronoi_volume_A3": 15.7, "from_the_nearest_Rh_site_A": 0.16, "Bader_charge_e": 0.42}, "emptiest_Rh_site_before_it_was_emptied": {"neighbours_A": {"Rh": [2.69, 2.69, 2.69, 2.69, 2.69, 2.69, 2.69, 2.69, 2.69, 2.69, 2.69, 2.69]}, "next_atom_beyond_those_A": 3.8, "Voronoi_volume_A3": 13.7}, "nearest_atom_to_that_site_now_A": 2.53, "Te_to_that_A": 2.53, "over_the_lowest_form_eV": {"r²SCAN": 0.0}}], "lowest_form_over_the_lowest_state_of_Te_here_eV": {"r²SCAN": 1.23, "PBEsol": 1.46, "RPBE": 1.16}, "main_hops": [{"hop": 1, "between_forms": ["A", "A"], "atoms_that_move_A": [["Te", 2.38]], "Te_at_the_top": {"neighbours_A": {"Rh": [2.47, 2.47, 2.47, 2.47]}, "next_atom_beyond_those_A": 2.99, "Voronoi_volume_A3": 17.7, "Bader_charge_e": 0.52}, "top_over_its_two_ends_eV": {"r²SCAN": [0.86, 0.86]}, "top_over_the_lowest_form_eV": {"r²SCAN": 0.86}}, {"hop": 2, "between_forms": ["A", "A"], "atoms_that_move_A": [["Rh", 2.7]], "Rh_at_the_top": {"neighbours_A": {"Te": [2.47], "Rh": [2.49, 2.49, 2.5, 2.93, 2.93, 2.94, 2.94]}, "next_atom_beyond_those_A": 3.52, "Voronoi_volume_A3": 17.6, "Bader_charge_e": -0.02}, "top_over_its_two_ends_eV": {"r²SCAN": [1.9, 1.9]}, "top_over_the_lowest_form_eV": {"r²SCAN": 1.9}}], "lowest_route_in_any_direction": {"hops_in_a_repeat": 4, "repeat_A": 2.69, "highest_hop": 2, "migration_barrier_eV": {"r²SCAN": 1.9, "PBEsol": 2.05, "RPBE": 1.75}}}, {"defect": "Te as an interstitial, or on a site beside an interstitial Rh atom", "not_calculated": "The learned potential put this defect's forms, and any routes that it found, over 1 eV above another's."}], "at_the_interface": [{"defect": "Te on a site", "searched": {"PET-MAD": {"starts": 28, "forms": 12}, "r²SCAN": {"forms": 5}}, "forms": [{"form": "A", "Te": {"height_A": -3.28, "neighbours_A": {"Rh": [2.7, 2.71, 2.73, 2.73, 2.76, 2.77, 2.78, 2.79, 2.79, 2.79, 2.8, 2.84]}, "next_atom_beyond_those_A": 3.78, "Voronoi_volume_A3": 14.9, "from_the_nearest_Rh_site_A": 0.04, "Bader_charge_e": 0.34}, "over_the_lowest_form_eV": {"r²SCAN": 0.0}}, {"form": "B", "Te": {"height_A": -3.28, "neighbours_A": {"Rh": [2.71, 2.71, 2.72, 2.74, 2.75, 2.76, 2.76, 2.76, 2.78, 2.79, 2.83, 2.84]}, "next_atom_beyond_those_A": 3.73, "Voronoi_volume_A3": 14.9, "from_the_nearest_Rh_site_A": 0.03, "Bader_charge_e": 0.36}, "over_the_lowest_form_eV": {"r²SCAN": 0.03}}, {"form": "C", "Te": {"height_A": -3.31, "neighbours_A": {"Rh": [2.7, 2.72, 2.72, 2.72, 2.72, 2.76, 2.76, 2.76, 2.77, 2.77, 2.82, 2.86]}, "next_atom_beyond_those_A": 3.8, "Voronoi_volume_A3": 14.8, "from_the_nearest_Rh_site_A": 0.02, "Bader_charge_e": 0.37}, "over_the_lowest_form_eV": {"r²SCAN": 0.05}}], "lowest_form_over_the_lowest_state_of_Te_here_eV": {"r²SCAN": 0.0, "PBEsol": 0.0, "RPBE": 0.0}}, {"defect": "Te in place of Rh, with one Rh vacancy", "searched": {"PET-MAD": {"starts": 292, "forms": 273, "paths": 536}, "r²SCAN": {"forms": 31, "paths": 21, "further_tops_looked_at": 13}}, "forms": [{"form": "A", "Te": {"height_A": -3.16, "neighbours_A": {"Rh": [2.67, 2.68, 2.68, 2.72, 2.75, 2.76, 2.78, 2.8, 2.83, 2.85, 2.86]}, "next_atom_beyond_those_A": 3.67, "Voronoi_volume_A3": 16.1, "from_the_nearest_Rh_site_A": 0.23, "Bader_charge_e": 0.34}, "emptiest_Rh_site_before_it_was_emptied": {"height_A": -1.18, "neighbours_A": {"Ti": [2.34], "Rh": [2.65, 2.65, 2.65, 2.66, 2.68, 2.69, 2.7, 2.71, 2.73]}, "next_atom_beyond_those_A": 3.4, "Voronoi_volume_A3": 14.0}, "nearest_atom_to_that_site_now_A": 2.16, "Te_to_that_A": 2.42, "over_the_lowest_form_eV": {"r²SCAN": 0.0}}, {"form": "B", "Te": {"height_A": -3.29, "neighbours_A": {"Rh": [2.69, 2.72, 2.73, 2.73, 2.76, 2.78, 2.79, 2.8, 2.81, 2.81, 2.92]}, "next_atom_beyond_those_A": 3.68, "Voronoi_volume_A3": 16.4, "from_the_nearest_Rh_site_A": 0.12, "Bader_charge_e": 0.31}, "emptiest_Rh_site_before_it_was_emptied": {"height_A": -3.35, "neighbours_A": {"Rh": [2.65, 2.65, 2.66, 2.68, 2.68, 2.68, 2.69, 2.7, 2.71, 2.71, 2.76, 2.79]}, "next_atom_beyond_those_A": 3.76, "Voronoi_volume_A3": 13.9}, "nearest_atom_to_that_site_now_A": 2.47, "Te_to_that_A": 2.54, "over_the_lowest_form_eV": {"r²SCAN": 0.02}}, {"form": "C", "Te": {"height_A": -3.31, "neighbours_A": {"Rh": [2.68, 2.69, 2.71, 2.71, 2.74, 2.75, 2.77, 2.77, 2.81, 2.86, 2.93]}, "next_atom_beyond_those_A": 3.74, "Voronoi_volume_A3": 16.2, "from_the_nearest_Rh_site_A": 0.08, "Bader_charge_e": 0.34}, "emptiest_Rh_site_before_it_was_emptied": {"height_A": -3.35, "neighbours_A": {"Rh": [2.65, 2.65, 2.66, 2.68, 2.68, 2.68, 2.69, 2.7, 2.71, 2.71, 2.76, 2.79]}, "next_atom_beyond_those_A": 3.76, "Voronoi_volume_A3": 13.9}, "nearest_atom_to_that_site_now_A": 2.47, "Te_to_that_A": 2.6, "over_the_lowest_form_eV": {"r²SCAN": 0.03}}, {"form": "D", "Te": {"height_A": -3.3, "neighbours_A": {"Rh": [2.68, 2.68, 2.68, 2.71, 2.76, 2.76, 2.77, 2.79, 2.84, 2.85, 2.88]}, "next_atom_beyond_those_A": 3.76, "Voronoi_volume_A3": 16.0, "from_the_nearest_Rh_site_A": 0.06, "Bader_charge_e": 0.33}, "emptiest_Rh_site_before_it_was_emptied": {"height_A": -3.34, "neighbours_A": {"Rh": [2.66, 2.67, 2.67, 2.68, 2.69, 2.69, 2.69, 2.7, 2.71, 2.72, 2.73, 2.74]}, "next_atom_beyond_those_A": 3.73, "Voronoi_volume_A3": 13.9}, "nearest_atom_to_that_site_now_A": 2.51, "Te_to_that_A": 2.67, "over_the_lowest_form_eV": {"r²SCAN": 0.13}}, {"form": "E", "Te": {"height_A": -3.34, "neighbours_A": {"Rh": [2.67, 2.69, 2.7, 2.73, 2.75, 2.75, 2.76, 2.78, 2.82, 2.83, 2.85]}, "next_atom_beyond_those_A": 3.72, "Voronoi_volume_A3": 16.0, "from_the_nearest_Rh_site_A": 0.09, "Bader_charge_e": 0.34}, "emptiest_Rh_site_before_it_was_emptied": {"height_A": -3.31, "neighbours_A": {"Rh": [2.66, 2.67, 2.69, 2.69, 2.69, 2.69, 2.7, 2.72, 2.73, 2.73, 2.76, 2.77]}, "next_atom_beyond_those_A": 3.78, "Voronoi_volume_A3": 14.0}, "nearest_atom_to_that_site_now_A": 2.63, "Te_to_that_A": 2.63, "over_the_lowest_form_eV": {"r²SCAN": 0.43}}, {"form": "F", "Te": {"height_A": -3.12, "neighbours_A": {"Rh": [2.66, 2.68, 2.7, 2.71, 2.74, 2.76, 2.78, 2.78, 2.87, 2.87, 2.91]}, "next_atom_beyond_those_A": 3.62, "Voronoi_volume_A3": 16.3, "from_the_nearest_Rh_site_A": 0.26, "Bader_charge_e": 0.34}, "emptiest_Rh_site_before_it_was_emptied": {"height_A": -1.06, "neighbours_A": {"Ti": [2.47, 2.78], "Rh": [2.62, 2.66, 2.68, 2.71, 2.72, 2.73, 2.74, 2.77, 2.8]}, "next_atom_beyond_those_A": 3.13, "Voronoi_volume_A3": 14.2}, "nearest_atom_to_that_site_now_A": 2.39, "Te_to_that_A": 2.47, "over_the_lowest_form_eV": {"r²SCAN": 0.53}}, {"form": "G", "Te": {"height_A": -3.18, "neighbours_A": {"Rh": [2.66, 2.66, 2.67, 2.7, 2.76, 2.78, 2.78, 2.79, 2.81, 2.84, 2.88]}, "next_atom_beyond_those_A": 3.69, "Voronoi_volume_A3": 16.1, "from_the_nearest_Rh_site_A": 0.18, "Bader_charge_e": 0.35}, "emptiest_Rh_site_before_it_was_emptied": {"height_A": -1.03, "neighbours_A": {"Rh": [2.66, 2.66, 2.66, 2.74, 2.74, 2.74, 2.77, 2.77, 2.77], "Ti": [2.7, 2.7, 2.7]}, "next_atom_beyond_those_A": 3.32, "Voronoi_volume_A3": 14.1}, "nearest_atom_to_that_site_now_A": 2.59, "Te_to_that_A": 2.59, "over_the_lowest_form_eV": {"r²SCAN": 0.9}}], "lowest_form_over_the_lowest_state_of_Te_here_eV": {"r²SCAN": 1.03, "PBEsol": 1.08, "RPBE": 0.98}, "main_hops": [{"hop": 1, "between_forms": ["E", "D"], "atoms_that_move_A": [["Te", 2.59]], "Te_at_the_top": {"height_A": -3.35, "neighbours_A": {"Rh": [2.47, 2.47, 2.47, 2.56]}, "next_atom_beyond_those_A": 2.93, "Voronoi_volume_A3": 18.4, "Bader_charge_e": 0.43, "moment_muB": 0.01}, "top_over_its_two_ends_eV": {"r²SCAN": [0.94, 1.24]}, "top_over_the_lowest_form_eV": {"r²SCAN": 1.37}}, {"hop": 2, "between_forms": ["one that isn't listed", "F"], "atoms_that_move_A": [["Rh", 2.92]], "Rh_at_the_top": {"height_A": -2.28, "neighbours_A": {"Te": [2.5], "Rh": [2.51, 2.54, 2.56, 2.79, 2.86, 2.91, 3.02]}, "next_atom_beyond_those_A": 3.29, "Voronoi_volume_A3": 17.4, "Bader_charge_e": -0.11}, "top_over_the_lowest_form_eV": {"r²SCAN": 1.84}}, {"hop": 3, "between_forms": ["G", "one that isn't listed"], "atoms_that_move_A": [["Rh", 2.52]], "Rh_at_the_top": {"height_A": -0.88, "neighbours_A": {"Ti": [2.42, 2.62, 2.75], "Rh": [2.51, 2.61, 2.62]}, "next_atom_beyond_those_A": 3.05, "Voronoi_volume_A3": 17.3, "Bader_charge_e": -0.72}, "top_over_the_lowest_form_eV": {"r²SCAN": 1.86}}, {"hop": 4, "between_forms": ["one that isn't listed", "E"], "atoms_that_move_A": [["Rh", 2.65]], "Rh_at_the_top": {"height_A": -3.27, "neighbours_A": {"Te": [2.51], "Rh": [2.52, 2.54, 2.59]}, "next_atom_beyond_those_A": 2.94, "Voronoi_volume_A3": 18.0, "Bader_charge_e": -0.05}, "top_over_the_lowest_form_eV": {"r²SCAN": 1.86}}, {"hop": 5, "between_forms": ["G", "F"], "atoms_that_move_A": [["Rh", 2.56]], "Rh_at_the_top": {"height_A": -0.88, "neighbours_A": {"Ti": [2.44, 2.61, 2.81], "Rh": [2.52, 2.7, 3.07, 3.09], "Te": [2.6]}, "next_atom_beyond_those_A": 3.3, "Voronoi_volume_A3": 17.7, "Bader_charge_e": -0.76}, "top_over_its_two_ends_eV": {"r²SCAN": [0.99, 1.36]}, "top_over_the_lowest_form_eV": {"r²SCAN": 1.89}}], "lowest_route_along_[-101]": {"hops_in_a_repeat": 49, "repeat_A": {"[-101]": 5.38, "[1-21]": 9.31}, "highest_hop": 5, "migration_barrier_eV": {"r²SCAN": 1.89, "PBEsol": 2.14, "RPBE": 1.76}}, "lowest_route_along_[1-21]": {"hops_in_a_repeat": 49, "repeat_A": {"[-101]": 5.38, "[1-21]": 9.31}, "highest_hop": 5, "migration_barrier_eV": {"r²SCAN": 1.89, "PBEsol": 2.14, "RPBE": 1.76}}}, {"defect": "Te as an interstitial, or on a site beside an interstitial Rh atom", "not_calculated": "The learned potential put this defect's forms, and any routes that it found, over 1 eV above another's."}], "result": {"in the perfect crystal": {"carried_in_r²SCAN_by": "Te in place of Rh, with one Rh vacancy", "activation_energy_eV": {"r²SCAN": 3.14, "PBEsol": 3.51, "RPBE": 2.91}}, "along [-101]": {"carried_in_r²SCAN_by": "Te in place of Rh, with one Rh vacancy", "activation_energy_eV": {"r²SCAN": 2.92, "PBEsol": 3.23, "RPBE": 2.74}}, "along [1-21]": {"carried_in_r²SCAN_by": "Te in place of Rh, with one Rh vacancy", "activation_energy_eV": {"r²SCAN": 2.92, "PBEsol": 3.23, "RPBE": 2.74}}, "segregation_energy_eV_negative_if_bound": {"r²SCAN": -0.33, "PBEsol": -0.32, "RPBE": -0.34}, "easiest_top_over_the_lowest_state_in_the_perfect_crystal_eV": {"r²SCAN": 2.59, "PBEsol": 2.91, "RPBE": 2.41}, "easiest_direction_less_the_perfect_crystal_eV": {"r²SCAN": -0.22, "PBEsol": -0.28, "RPBE": -0.17}, "agreement": "The methods agree on the sign. In r²SCAN, PBEsol and RPBE the activation energy is lower along the interface. They span 0.11 eV, or 39% of the largest.", "with_the_segregation_energy_counted": {"about": "That difference plus the segregation energy is the change in the activation energy of the flux of Te, while it's dilute and in equilibrium with the perfect crystal. A strongly bound one soon fills its sites, and then gains less.", "easiest_direction_less_the_perfect_crystal_eV": {"r²SCAN": -0.54, "PBEsol": -0.6, "RPBE": -0.5}, "agreement": "The methods agree on the sign. In r²SCAN, PBEsol and RPBE that flux has a lower activation energy along the interface. They span 0.10 eV, or 17% of the largest."}, "log10_rates": {"about": "The common logarithm of (kT/h) exp(−E/kT), per second, with that activation energy as E. The prefactor is assumed, and entropies and correlation are left out, so it may be off by a few powers of ten.", "at_100_C": {"easiest direction": {"r²SCAN": -26.5, "PBEsol": -30.7, "RPBE": -24.1, "spread": 6.6}, "perfect crystal": {"r²SCAN": -29.5, "PBEsol": -34.5, "RPBE": -26.4, "spread": 8.1}}, "at_400_C": {"easiest direction": {"r²SCAN": -8.7, "PBEsol": -11.0, "RPBE": -7.4, "spread": 3.6}, "perfect crystal": {"r²SCAN": -10.4, "PBEsol": -13.1, "RPBE": -8.6, "spread": 4.5}}}}, "structures": {"of": "Te in place of Rh, with one Rh vacancy, at the interface, relaxed in r²SCAN", "cell_A": [[10.7495, 0.0, 0.0], [-5.3747, 9.3093, 0.0], [5.3747, -3.1031, 22.6404]], "interface_at_z_A": 11.32, "symbols": "N N N N N N N N N N N N N Ti Ti Ti Ti Ti Ti Ti Ti Ti Ti Ti Ti Ti Rh Rh Rh Rh Rh Rh Rh Rh Rh Rh Rh Rh Rh Rh Rh Rh Ti Ti Ti Ti Ti Ti Ti Ti Ti Ti Ti Ti Ti N N N N N N N N N N N N N Ti Ti Ti Ti Ti Ti Ti Ti Ti Ti Ti Ti Ti N N N N N N N N N N N N N Ti Ti Ti Ti Ti Ti Ti Ti Ti Ti Ti Ti Ti Rh Rh Rh Rh Rh Rh Rh Rh Rh Rh Rh Rh Rh Rh Rh Rh Rh Rh Rh Rh Rh Rh Rh Rh Rh Rh Rh Rh Rh Rh Rh Rh Rh Rh Rh Rh Rh Rh Rh Rh Rh Rh Rh Rh Rh Rh Rh Rh Rh Rh Rh Rh Rh Rh Rh Rh Rh Rh Rh Rh Rh Rh Rh Rh Rh Rh Rh Rh Rh Rh Rh Rh Rh Rh Rh Rh Rh Rh Te", "lowest_form_A": [[9.93, 3.37, 18.46], [12.0, 1.18, 18.49], [2.04, 4.05, 18.47], [14.06, -0.97, 18.46], [4.16, 1.89, 18.52], [4.92, 4.77, 18.52], [-0.01, 6.21, 18.44], [6.21, -0.24, 18.47], [7.03, 2.67, 18.52], [7.85, 5.52, 18.47], [8.24, -2.38, 18.46], [9.1, 0.5, 18.49], [11.13, -1.67, 18.49], [8.7, 2.19, 19.66], [10.74, 0.0, 19.64], [11.54, 2.84, 19.67], [12.8, -2.11, 19.67], [2.91, 0.68, 19.66], [3.64, 3.53, 19.66], [9.51, 5.06, 19.66], [4.99, -1.45, 19.66], [5.87, 1.4, 19.66], [6.59, 4.39, 19.66], [1.61, 5.72, 19.66], [7.88, -0.72, 19.67], [4.5, 6.45, 19.66], [-0.01, 6.21, 21.76], [3.95, -0.75, 21.79], [2.63, 1.65, 21.8], [1.39, 3.95, 21.79], [2.73, 6.26, 21.79], [6.63, -0.76, 21.79], [5.28, 1.58, 21.92], [4.09, 3.95, 21.92], [5.47, 6.21, 21.8], [9.43, -0.79, 21.76], [8.0, 1.46, 21.8], [6.73, 3.8, 21.92], [8.09, 6.13, 21.79], [12.08, -0.73, 21.76], [10.71, 1.54, 21.76], [9.42, 3.81, 21.79], [7.4, 7.12, 12.4], [9.48, 4.91, 12.41], [4.86, -1.43, 12.39], [0.86, 2.84, 12.43], [1.68, 5.76, 12.22], [7.79, -0.69, 12.38], [2.85, 0.71, 12.4], [3.75, 3.61, 12.42], [4.55, 6.47, 12.38], [10.73, -0.01, 12.42], [5.74, 1.45, 12.41], [6.6, 4.26, 12.41], [8.66, 2.1, 12.39], [-1.68, 6.63, 13.55], [0.42, 4.53, 13.51], [1.2, 7.39, 13.51], [2.5, 2.38, 13.61], [3.27, 5.27, 13.54], [9.46, -1.18, 13.56], [4.52, 0.23, 13.59], [5.36, 3.1, 13.63], [6.17, 5.95, 13.59], [12.38, -0.5, 13.57], [7.41, 0.96, 13.6], [8.24, 3.79, 13.6], [10.34, 1.66, 13.58], [7.83, 5.48, 14.78], [9.91, 3.33, 14.78], [-0.01, 6.19, 14.72], [11.99, 1.18, 14.8], [2.06, 4.07, 14.76], [2.86, 6.92, 14.74], [3.28, -0.97, 14.78], [4.13, 1.9, 14.79], [4.93, 4.77, 14.79], [11.13, -1.68, 14.79], [6.18, -0.24, 14.77], [7.01, 2.63, 14.79], [9.08, 0.48, 14.79], [9.5, 5.01, 16.01], [11.58, 2.86, 16.02], [1.64, 5.73, 16.0], [2.89, 0.7, 16.04], [3.71, 3.58, 16.04], [4.52, 6.44, 16.03], [4.95, -1.44, 16.01], [5.78, 1.42, 16.05], [6.59, 4.3, 16.05], [12.8, -2.16, 16.03], [7.84, -0.72, 16.02], [8.68, 2.15, 16.04], [10.73, -0.0, 16.03], [8.26, 3.83, 17.29], [10.34, 1.68, 17.27], [0.41, 4.54, 17.27], [12.39, -0.49, 17.27], [2.47, 2.38, 17.28], [3.29, 5.25, 17.28], [9.09, 6.68, 17.27], [4.55, 0.23, 17.29], [5.36, 3.11, 17.32], [6.18, 5.97, 17.28], [6.6, -1.9, 17.27], [7.44, 0.97, 17.28], [9.49, -1.19, 17.26], [-4.02, 8.58, 1.43], [-0.02, 1.56, 1.42], [-1.38, 3.89, 1.45], [-2.68, 6.27, 1.44], [-1.32, 8.59, 1.45], [2.68, 1.58, 1.41], [1.31, 3.88, 1.44], [0.01, 6.23, 1.48], [1.39, 8.53, 1.44], [5.4, 1.57, 1.41], [4.03, 3.88, 1.4], [2.72, 6.19, 1.44], [4.06, 8.54, 1.43], [8.07, 1.55, 1.41], [6.72, 3.91, 1.4], [5.39, 6.24, 1.41], [-2.66, 7.8, 3.63], [1.36, 0.81, 3.61], [-0.0, 3.13, 3.62], [-1.35, 5.47, 3.62], [0.03, 7.8, 3.63], [4.05, 0.82, 3.62], [2.7, 3.13, 3.61], [1.36, 5.45, 3.62], [2.72, 7.78, 3.62], [6.74, 0.8, 3.62], [5.39, 3.13, 3.61], [4.07, 5.46, 3.6], [5.4, 7.79, 3.62], [9.42, 0.8, 3.62], [8.06, 3.13, 3.62], [6.73, 5.47, 3.61], [-1.32, 7.03, 5.8], [2.71, 0.04, 5.81], [1.37, 2.36, 5.8], [0.0, 4.7, 5.78], [1.38, 7.02, 5.8], [5.41, 0.04, 5.81], [4.06, 2.36, 5.81], [2.72, 4.69, 5.78], [4.06, 7.02, 5.8], [8.1, 0.04, 5.81], [6.74, 2.37, 5.81], [5.39, 4.7, 5.8], [6.74, 7.04, 5.81], [10.78, 0.04, 5.81], [9.43, 2.37, 5.81], [8.06, 4.71, 5.8], [0.02, 6.29, 7.98], [4.11, -0.71, 8.0], [2.76, 1.56, 8.01], [2.74, 6.25, 8.0], [6.8, -0.73, 7.99], [5.43, 1.6, 8.01], [4.12, 3.9, 8.01], [5.4, 6.23, 8.01], [9.45, -0.75, 8.02], [8.09, 1.62, 8.01], [6.73, 3.94, 8.01], [8.08, 6.28, 7.99], [12.14, -0.72, 8.02], [10.75, 1.58, 8.02], [9.34, 3.96, 8.0], [0.18, 7.76, 10.18], [4.15, 0.8, 10.29], [2.68, 3.11, 10.32], [4.0, 5.41, 10.26], [2.79, 7.71, 10.23], [6.83, 0.82, 10.27], [5.4, 3.14, 10.32], [6.75, 5.54, 10.28], [5.45, 7.82, 10.3], [9.44, 0.78, 10.32], [8.06, 3.24, 10.28], [-1.28, 5.58, 10.19], [-2.6, 7.9, 10.27], [1.34, 0.85, 10.32], [-0.1, 3.17, 10.33], [1.35, 3.97, 8.16]], "top_of_the_easiest_route_A": [[9.93, 3.37, 18.46], [12.0, 1.18, 18.49], [2.04, 4.05, 18.47], [14.06, -0.97, 18.46], [4.16, 1.89, 18.52], [4.92, 4.77, 18.52], [-0.01, 6.21, 18.44], [6.21, -0.24, 18.47], [7.03, 2.67, 18.52], [7.85, 5.52, 18.47], [8.24, -2.38, 18.46], [9.1, 0.5, 18.49], [11.13, -1.67, 18.49], [8.7, 2.19, 19.66], [10.74, 0.0, 19.64], [11.54, 2.84, 19.67], [12.8, -2.11, 19.67], [2.91, 0.68, 19.66], [3.64, 3.53, 19.66], [9.51, 5.06, 19.66], [4.99, -1.45, 19.66], [5.87, 1.4, 19.66], [6.59, 4.39, 19.66], [1.61, 5.72, 19.66], [7.88, -0.72, 19.67], [4.5, 6.45, 19.66], [-0.01, 6.21, 21.76], [3.95, -0.75, 21.79], [2.63, 1.65, 21.8], [1.39, 3.95, 21.79], [2.73, 6.26, 21.79], [6.63, -0.76, 21.79], [5.28, 1.58, 21.92], [4.09, 3.95, 21.92], [5.47, 6.21, 21.8], [9.43, -0.79, 21.76], [8.0, 1.46, 21.8], [6.73, 3.8, 21.92], [8.09, 6.13, 21.79], [12.08, -0.73, 21.76], [10.71, 1.54, 21.76], [9.42, 3.81, 21.79], [7.46, 7.1, 12.34], [9.54, 4.92, 12.39], [4.92, -1.48, 12.4], [0.86, 2.84, 12.42], [1.75, 5.73, 12.39], [7.86, -0.69, 12.42], [2.9, 0.71, 12.28], [3.74, 3.58, 12.42], [4.6, 6.44, 12.38], [10.77, -0.02, 12.43], [5.78, 1.44, 12.43], [6.62, 4.26, 12.37], [8.69, 2.11, 12.4], [-1.65, 6.64, 13.55], [0.46, 4.53, 13.56], [1.25, 7.4, 13.54], [2.51, 2.37, 13.58], [3.34, 5.25, 13.6], [9.51, -1.19, 13.58], [4.55, 0.22, 13.52], [5.38, 3.1, 13.59], [6.21, 5.95, 13.59], [12.42, -0.5, 13.54], [7.46, 0.96, 13.62], [8.27, 3.8, 13.58], [10.36, 1.66, 13.58], [7.86, 5.48, 14.76], [9.94, 3.34, 14.79], [0.01, 6.19, 14.76], [12.02, 1.18, 14.78], [2.08, 4.05, 14.79], [2.9, 6.92, 14.78], [3.31, -0.96, 14.76], [4.14, 1.89, 14.78], [4.97, 4.76, 14.79], [11.17, -1.68, 14.79], [6.21, -0.24, 14.78], [7.04, 2.64, 14.8], [9.11, 0.49, 14.81], [9.51, 5.01, 16.02], [11.59, 2.86, 16.03], [1.66, 5.73, 16.02], [2.9, 0.7, 16.02], [3.73, 3.57, 16.04], [4.55, 6.44, 16.03], [4.96, -1.44, 16.01], [5.79, 1.43, 16.04], [6.61, 4.3, 16.04], [12.82, -2.16, 16.02], [7.86, -0.71, 16.03], [8.69, 2.16, 16.04], [10.76, -0.01, 16.03], [8.27, 3.83, 17.28], [10.35, 1.68, 17.27], [0.42, 4.54, 17.28], [12.4, -0.49, 17.26], [2.48, 2.37, 17.28], [3.3, 5.25, 17.29], [9.09, 6.68, 17.27], [4.55, 0.23, 17.28], [5.37, 3.1, 17.31], [6.18, 5.97, 17.28], [6.61, -1.9, 17.27], [7.45, 0.97, 17.28], [9.5, -1.18, 17.27], [-4.06, 8.58, 1.42], [-0.05, 1.56, 1.42], [-1.42, 3.89, 1.44], [-2.72, 6.28, 1.44], [-1.36, 8.59, 1.44], [2.64, 1.57, 1.41], [1.28, 3.88, 1.44], [-0.03, 6.22, 1.48], [1.36, 8.53, 1.44], [5.36, 1.57, 1.4], [3.99, 3.88, 1.4], [2.69, 6.19, 1.45], [4.02, 8.54, 1.43], [8.04, 1.55, 1.41], [6.68, 3.92, 1.41], [5.36, 6.24, 1.41], [-2.74, 7.81, 3.62], [1.3, 0.82, 3.62], [-0.06, 3.13, 3.62], [-1.41, 5.47, 3.63], [-0.04, 7.78, 3.6], [3.99, 0.82, 3.6], [2.63, 3.13, 3.6], [1.3, 5.44, 3.63], [2.66, 7.78, 3.62], [6.68, 0.8, 3.6], [5.33, 3.13, 3.6], [4.0, 5.45, 3.62], [5.34, 7.79, 3.62], [9.36, 0.8, 3.62], [8.01, 3.14, 3.6], [6.66, 5.47, 3.62], [-1.41, 7.03, 5.78], [2.63, 0.06, 5.82], [1.28, 2.37, 5.82], [-0.08, 4.69, 5.8], [1.29, 7.0, 5.78], [5.34, 0.02, 5.75], [3.96, 2.37, 5.79], [2.62, 4.67, 5.8], [3.97, 7.02, 5.82], [8.03, 0.04, 5.8], [6.68, 2.38, 5.77], [5.3, 4.69, 5.81], [6.64, 7.04, 5.81], [10.7, 0.05, 5.82], [9.35, 2.38, 5.81], [7.99, 4.71, 5.8], [-0.11, 6.27, 7.93], [3.97, -0.74, 7.96], [2.59, 1.62, 8.09], [1.23, 3.93, 7.98], [2.62, 6.19, 7.99], [6.74, -0.8, 7.97], [3.94, 3.92, 8.02], [5.29, 6.23, 8.03], [9.37, -0.75, 8.03], [8.04, 1.61, 8.02], [6.63, 3.98, 8.01], [7.94, 6.28, 7.98], [12.05, -0.7, 8.04], [10.66, 1.62, 8.02], [9.27, 3.97, 8.0], [1.1, 5.52, 10.15], [-0.02, 7.89, 10.11], [4.52, 2.08, 10.44], [2.3, 3.26, 10.32], [3.93, 5.32, 10.28], [2.72, 7.65, 10.29], [6.83, 0.69, 10.35], [6.59, 5.56, 10.28], [5.38, 7.85, 10.3], [9.37, 0.79, 10.32], [7.83, 3.21, 10.3], [-1.52, 5.7, 10.2], [-2.62, 8.21, 10.34], [1.19, 0.94, 10.32], [-0.32, 3.21, 10.32], [5.37, 1.56, 8.03]]}, "run_times": ["search for forms and paths on the learned potential PET-MAD, 17 runs (107 to 187 atoms): 3 to 4,912 s each on 8 vCPUs (AMD EPYC, Intel Xeon).", "search for forms and paths on the learned potential PET-MAD, 2 runs (186 to 188 atoms): 4,879 to 9,524 s each on 16 vCPUs (AMD EPYC, Intel Xeon).", "force constants on the learned potential PET-MAD, from which DFT's optimiser starts, 31 runs (186 to 187 atoms): 58 to 207 s each on 8 vCPUs (AMD EPYC, Intel Xeon).", "r²SCAN relaxations of forms, paths and saddles in the DFT code, 34 runs (186 to 187 atoms): 13 to 98 s each on one H100.", "r²SCAN single point, with a search for lower electronic states, in the DFT code, 20 runs (107 to 187 atoms): 37 to 126 s each on one H100.", "PBEsol stresses of the perfect crystal, for its lattice, in the DFT code (1 atoms): 6 s on 16 vCPUs (AMD EPYC).", "PBEsol single point, with a search for lower electronic states, in the DFT code, 9 runs (107 to 187 atoms): 23 to 56 s each on one H100.", "RPBE stresses of the perfect crystal, for its lattice, in the DFT code (1 atoms): 5 s on 16 vCPUs (AMD EPYC).", "RPBE single point, with a search for lower electronic states, in the DFT code, 10 runs (107 to 187 atoms): 24 to 75 s each on one H100.", "r²SCAN relaxations of forms, paths and saddles in the DFT code (186 atoms): 3,250 s on 16 vCPUs (Intel Xeon 6975P-C).", "r²SCAN single point, with a search for lower electronic states, in the DFT code (187 atoms): 116 s on one H200.", "PBEsol single point, with a search for lower electronic states, in the DFT code, 2 runs (108 to 187 atoms): 21 to 75 s each on one H200.", "r²SCAN relaxations of forms, paths and saddles in the DFT code, 4 runs (107 to 108 atoms): 385 to 816 s each on 8 vCPUs (AMD EPYC 9755).", "RPBE single point, with a search for lower electronic states, in the DFT code (108 atoms): 22 s on one H200."]}